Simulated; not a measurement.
{"formula": "In4Sn3", "space_group": "P2_1/m", "property": "relaxed structure and formation energy", "method": {"name": "r²SCAN", "program": "dft", "known_error": "On alloys and other crystals with few anions or none in our tests, it missed measured formation enthalpies by 0.05 eV per atom and volumes by 1.5% on average. Its competing phases and elements may have used any of our builds. Put on one zero, their energies agreed within 0.13 meV per atom in nine of ten, but about one magnetic run in fifty ended in another state."}, "notes": ["DFT took every step of the relaxation. No distortion of lower symmetry was looked for, except any that an order of spins or orbitals brings, so the crystal may be unstable against one.", "The hull is built from a list of measured and predicted phases of these elements, in the same method. Most of those were relaxed by a learned potential and then loosely by DFT, which in a few left the potential's cell as it was.", "The states at the Fermi level are averaged over about 0.1 eV.", "A label such as In1 counts that element's sites, in the structure's order.", "The formation energy is relative to tetragonal In and grey Sn.", "r²SCAN puts grey tin, the reference for Sn, about 0.1 eV per atom too far below white tin, the metal (against the real difference in Mehl et al., arXiv:2010.07168). So a metal's formation energy can be about 0.1 eV too high for each Sn atom, as our fit to measured intermetallics also finds, with a wide scatter. That changes its energy above the hull only where elemental Sn is a competing phase."], "caution": "Some of these results are doubtful; see the notes after them.", "structure": {"cell": {"a": 8.519, "b": 6.031, "c": 8.536, "beta": 119.78}, "sites": [["In", "2e", 0.0009, 0.25, 0.4967], ["In", "2e", 0.4269, 0.25, 0.7861], ["In", "2e", 0.5713, 0.25, 0.2133], ["In", "2e", 0.7156, 0.25, 0.644], ["Sn", "2e", 0.1428, 0.25, 0.9344], ["Sn", "2e", 0.2851, 0.25, 0.3531], ["Sn", "2e", 0.8611, 0.25, 0.0726]], "relaxed_in": "r²SCAN", "before_relaxation": {"source": "a calculated one from the Alexandria database", "space_group": "P-1", "cell": {"a": 5.53, "b": 8.844, "c": 8.924, "alpha": 62.3, "beta": 84.86, "gamma": 83.88}, "sites": [["In", "2i", 0.2455, 0.3806, 0.4793], ["In", "2i", 0.2466, 0.9514, 0.6212], ["In", "2i", 0.2502, 0.0955, 0.9033], ["In", "2i", 0.2508, 0.8135, 0.3328], ["Sn", "2i", 0.2415, 0.6665, 0.055], ["Sn", "2i", 0.2504, 0.5292, 0.7616], ["Sn", "2i", 0.2557, 0.2389, 0.1867]]}}, "values": {"formation_energy_eV_per_atom": 0.057, "energy_above_hull_meV_per_atom": 68, "cohesive_energy_eV_per_atom": 2.71, "band_gap_eV": 0.0, "states_at_fermi_level_per_eV_per_atom": 0.5, "unenhanced_sommerfeld_coefficient_mJ_per_K2_per_mol_of_atoms": 1.17, "density_g_per_cm3": 7.12, "volume_Å3_per_atom": 27.18, "magnetic_order": "none", "formation_energy_with_spin_orbit_eV_per_atom": 0.057, "band_gap_with_spin_orbit_eV": 0.0, "states_at_fermi_level_with_spin_orbit_per_eV_per_atom": 0.5, "dimensions_of_bonding": 3, "is_polar": false, "nearest_neighbours_Å": {"In–In": 3.02, "In–Sn": 3.02, "Sn–Sn": 3.02}, "neighbours": {"In1, In2 and In3": "5 In at 3.02 to 3.25 Å and 3 Sn at 3.20 to 3.31 Å", "In4": "5 Sn (2 at 3.02, 2 at 3.23 and 1 at 3.25 Å) and 3 In (2 at 3.24 and 1 at 3.25 Å)", "Sn1 and Sn3": "4 Sn at 3.02 to 3.19 Å and 4 In at 3.20 to 3.31 Å", "Sn2": "6 In at 3.02 to 3.27 Å and 2 Sn at 3.15 and 3.19 Å"}, "lowest_mixture_of_other_formulas": [{"formula": "In", "space_group": "Cmce", "share_of_atoms": 0.571, "formation_energy_eV_per_atom": -0.019, "lies_below_the_elements_reference": true, "structure_is_by_analogy": true}, {"formula": "Sn", "share_of_atoms": 0.429}], "energy_above_that_mixture_meV_per_atom": 68}, "notes_on_the_results": {"notes": ["The values with spin–orbit coupling rest on a further run, with no atom moved. All the others leave it out. The coupling's change in the states at the Fermi level is only rough, above all near a band's edge, since its tetrahedra aren't corrected for the bands' curvature.", "The crystal's relaxation began in space group P-1 with 14 atoms in the primitive cell, and ended within 0.03 Å of the higher symmetry of space group P2_1/m.", "Started from a learned potential's guess instead, DFT relaxes the crystal into another form, which isn't clearly lower.", "Another structure of this formula, one from Alexandria in space group P-1, lies 42 meV per atom above the crystal.", "No moments survive from a start with parallel spins."]}, "run_times": {"relaxation_and_ground_state": ["The learned potential PET-MAD, first guess at the structure, which DFT may not use (14 atoms): 19 s on 4 vCPUs (AMD EPYC).", "r²SCAN single point, 15 runs (14 atoms): from 9 s (96 k-points, light settings) to 30 s (96 k-points, spin-polarised, light settings) on 16 vCPUs (AMD EPYC), summing to 4.4 min.", "r²SCAN relaxation, 8 runs (14 atoms): from 19 s (120 k-points, 2 steps) to 2.0 min (112 k-points, 22 steps) on 16 vCPUs (AMD EPYC), summing to 6.3 min.", "r²SCAN single point with band energies (14 atoms, 140 k-points, bands at 326 k-points): 36 s on 16 vCPUs (AMD EPYC).", "r²SCAN single point with density of states (14 atoms, 60 k-points, 480-point k-mesh for the density of states): 20 s on 16 vCPUs (AMD EPYC).", "r²SCAN+SOC single point with density of states (14 atoms, 60 k-points, 480-point k-mesh for the density of states): 93 s on 16 vCPUs (AMD EPYC).", "Together these used 3.6 vCPU-hours."]}}